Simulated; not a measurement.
{"formula": "GaV4S8", "space_group": "F-43m", "property": "a calculation that gave no result", "of": "a U for most anions' p and metals' d shells, and the gap", "method": {"name": "ACBN0, starting from the crystal as relaxed in HSE06", "program": "Octopus 16.4", "in_general": "ACBN0 gives most anions' p shells and most metals' filled or filling d shells a U, from their Hartree–Fock energy, self-consistently in PBEsol without spin–orbit coupling. Its orbitals aren't orthogonalised, which can change gaps by 1 eV. A magnet starts from its ground state's order, and its orbitals' states aren't searched. On 67 crystals, four magnetic, our tests missed measured gaps by 0.5 eV on average, and by up to 2.4. Our own scripts read the gaps from them."}, "notes": ["Its times may leave out other runs that it had begun."], "structure": {"cell": {"a": 9.848}, "sites": [["Ga", "4a", 0, 0, 0], ["V", "16e", 0.3882, 0.3882, 0.3882], ["S", "16e", 0.1346, 0.1346, 0.1346], ["S", "16e", 0.6237, 0.6237, 0.6237]], "relaxed_in": "HSE06", "starting_structure": "a measured one from the Crystallography Open Database"}, "notes_on_the_results": {"notes": ["The calculation was stopped at our limit on time or memory, which doesn't show that ACBN0 fails here."]}, "run_times": {"this_calculation": ["Octopus, PBEsol ACBN0 self-consistent DFT+U ground state, unfinished (26 atoms, 2×2×2 k-mesh, 42×42×58 real-space grid, spin-polarised): 5.8 h on 32 vCPUs (Intel Xeon)."]}}